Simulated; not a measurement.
{"conductor": "Ru (hcp)", "boundary": "(11-22)[1-100] symmetric tilt boundary", "disorientation_deg": 65, "guest": "Cu", "series": ["The resistance that guests add to the (11-22)[1-100] symmetric tilt boundary of Ru (hcp)", "The resistance that Cu adds to conductors' grain boundaries"], "method": "Landauer transmission at zero bias between two semi-infinite perfect crystals, from plane-wave PAW DFT in our DFT code, in r²SCAN, PBEsol and LAK (the meta-GGA of Lebeda, Aschebrock and Kümmel), all on one structure. The junction's potential comes from a slab of 86 atoms, with about 15 Å or more of each crystal, k-points that span 38 Å or more, a Gaussian smearing of 0.1 eV and no search for lower electronic states. Each crystal's potential comes from a bulk run of its own. The plane waves fade out smoothly around 450 eV in r²SCAN, 360 eV in PBEsol and 570 eV in LAK. The conductance per area, G, is averaged over the electrons' energies at 300 K, with the atoms at rest, and is summed over 587 inequivalent k-points in r²SCAN, which the program refined. With G₁ and G₂ the perfect crystals' ballistic conductances, the specific resistance is 1/G − (1/G₁ + 1/G₂)/2, a formula that takes the arriving electrons' directions to be randomised. 1 fΩ m² is 10⁻¹⁵ Ω m². Those sizes and methods are of the cell with 4.23 guests per nm². The clean boundary has the same cutoffs, in its own repeat.", "structure_found_by": "The clean boundary is flat, ordered and at 0 K. 2,347 trials on interatomic potentials, ranked by the learned potential PET-MAD, proposed its forms. r²SCAN relaxed the best in a periodic bicrystal, whose boundaries are about 13 Å apart, and this is the lowest that ended soundly, or the simplest that ties with it. It was then set between two perfect crystals at r²SCAN's lattice, which were held at the offset of that bicrystal's grains, and r²SCAN relaxed the 20 Å between them again, in a slab with about 7 Å or more of each. At 1.06 guests per nm², a learned potential proposed the guest's sites, r²SCAN relaxed 4 of them, and the lowest sound one was taken. Each denser cell starts from that site in a smaller repeat, with no new search, so it needn't be the lowest form at its coverage, and whether it would form wasn't calculated. Every cell was relaxed as a bicrystal with guests at one of its two boundaries, whose grains could part and slide, and then between perfect crystals as the clean one was. The guests are an ordered array, and not a random one. The dilute guest had no moment over 0.1 μB, so no cell has spin.", "tests": "On 15 ordered grain boundaries in 11 conductors, 25 Å of each crystal in the slab changed the resistance by at most 0.5%. Relaxing a region about 10 Å thicker around each of those boundaries changed its resistance by at most 2%. As a second code, SIESTA with TBtrans repeated 200 of our smaller ordered boundaries in PBEsol, on the same structures and by the same formula. Of those, 95 had a guest, and 183 were drawn at random. It gave no result on 2 more. Our DFT code's whole resistance differed from SIESTA's by a median 1.3%, and by at most 20%. In seven null tests, in which the guest was the host's own atom in a shaken supercell, the resistance came within 1.5% of the clean boundary's, and our margin for a real change is twice that. Without the refined run, what the guests add in the main method moved by a median 0.2% of the clean boundary's resistance, and by at most 3%, in 51 cells of 19 cases. A null test at copper's coherent twin was then 3.6% off, so without that run the margin is 7% at a boundary that reflects under a tenth.", "lab_check": "We found no usable measurement of what a known amount of an impurity adds to a boundary's resistance. On elemental metals' clean boundaries this method missed its lab check, as in earlier studies, since real polycrystals resisted up to several times as much.", "the_dilute_site": {"about": "In r²SCAN, PBEsol and RPBE, on r²SCAN's structures, scaled to each method's lattice, at a fixed length and at 0 K. A negative energy favours the boundary over the guest's lowest site in the bulk. In 20 tests, twice the area moved such an energy by about 0.04 eV on average (3 to 6% of the mean size), and by 0.2 eV at most. The lab check above isn't of these energies.", "sort": "in place of Ru", "distance_from_the_boundary's_plane_A": 1.28}, "by_coverage": [{"guests_per_nm2": 1.06, "guests'_spacing_along_their_rows_and_between_those_A": [10.1, 9.3], "doubts": ["Some of these results are doubtful; see the notes after them."], "results": {"r²SCAN": {"specific_resistance_fOhm_m2": 0.452, "conductance_per_fOhm_m2": 0.9555, "perfect_crystal's_ballistic_conductance_per_fOhm_m2": 1.68, "percent_of_channels_reflected": 43.2, "program's_estimate_of_the_k_sum's_error_in_the_conductance_percent": 0.9}, "PBEsol": {"specific_resistance_fOhm_m2": 0.453, "conductance_per_fOhm_m2": 0.9511, "perfect_crystal's_ballistic_conductance_per_fOhm_m2": 1.67, "percent_of_channels_reflected": 43.1, "program's_estimate_of_the_k_sum's_error_in_the_conductance_percent": 0.9}, "LAK": {"specific_resistance_fOhm_m2": 0.454, "conductance_per_fOhm_m2": 0.9552, "perfect_crystal's_ballistic_conductance_per_fOhm_m2": 1.69, "percent_of_channels_reflected": 43.3, "program's_estimate_of_the_k_sum's_error_in_the_conductance_percent": 0.9}}, "clean_boundary's_specific_resistance_fOhm_m2": {"r²SCAN": 0.392, "PBEsol": 0.393, "LAK": 0.394}, "added_resistance_fOhm_m2": {"r²SCAN": 0.06, "PBEsol": 0.06, "LAK": 0.06}, "added_as_percent_of_the_clean": {"r²SCAN": 15, "PBEsol": 15, "LAK": 15}, "agreement": "All 3 methods with a value have it raise the resistance, by 15%.", "in_r²SCAN": {"guest's_neighbours_within_1.25_times_its_shortest_bonds_A": {"Ru": [2.52, 2.6, 2.62, 2.62, 2.65, 2.66, 2.67, 2.67, 2.68, 2.75, 2.78]}, "widening_over_the_clean_boundary_A": -0.01, "grains'_slide_from_the_start_A": 0.01, "largest_change_in_a_distance_under_3.5_A_from_the_start_A": 0.01, "guest's_Bader_charge_e": 0.05}, "notes_on_the_results": {"doubts": ["In r²SCAN and PBEsol and LAK this cell or the clean one lacks the second, refined self-consistent run, so their difference is less sure."]}}, {"guests_per_nm2": 4.23, "guests'_spacing_along_their_rows_and_between_those_A": [4.7, 5.0], "doubts": ["Some of these results are doubtful; see the notes after them."], "results": {"r²SCAN": {"specific_resistance_fOhm_m2": 0.587, "conductance_per_fOhm_m2": 0.8449, "perfect_crystal's_ballistic_conductance_per_fOhm_m2": 1.68, "percent_of_channels_reflected": 49.6, "program's_estimate_of_the_k_sum's_error_in_the_conductance_percent": 0.8}, "PBEsol": {"specific_resistance_fOhm_m2": 0.587, "conductance_per_fOhm_m2": 0.8429, "perfect_crystal's_ballistic_conductance_per_fOhm_m2": 1.67, "percent_of_channels_reflected": 49.5, "program's_estimate_of_the_k_sum's_error_in_the_conductance_percent": 0.8}, "LAK": {"specific_resistance_fOhm_m2": 0.59, "conductance_per_fOhm_m2": 0.8442, "perfect_crystal's_ballistic_conductance_per_fOhm_m2": 1.68, "percent_of_channels_reflected": 49.8, "program's_estimate_of_the_k_sum's_error_in_the_conductance_percent": 0.8}}, "clean_boundary's_specific_resistance_fOhm_m2": {"r²SCAN": 0.392, "PBEsol": 0.393, "LAK": 0.394}, "added_resistance_fOhm_m2": {"r²SCAN": 0.195, "PBEsol": 0.194, "LAK": 0.197}, "added_as_percent_of_the_clean": {"r²SCAN": 50, "PBEsol": 49, "LAK": 50}, "agreement": "All 3 methods with a value have it raise the resistance, by 49% to 50%.", "in_r²SCAN": {"guest's_neighbours_within_1.25_times_its_shortest_bonds_A": {"Ru": [2.51, 2.59, 2.62, 2.63, 2.63, 2.65, 2.67, 2.68, 2.7, 2.74, 2.76]}, "widening_over_the_clean_boundary_A": -0.04, "grains'_slide_from_the_start_A": 0.07, "largest_change_in_a_distance_under_3.5_A_from_the_start_A": 0.06, "guest's_Bader_charge_e": 0.07}, "notes_on_the_results": {"doubts": ["In r²SCAN and PBEsol and LAK this cell or the clean one lacks the second, refined self-consistent run, so their difference is less sure."]}}], "the_boundary": {"about": "In r²SCAN, for the clean boundary in the periodic bicrystal. A bond joins atoms within 3.24 Å. An atom is disturbed if its neighbours lie, as a root mean square, over a tenth of the shortest bond from their places in either grain.", "lattice_constants_A": [2.704, 2.704, 4.262], "energy_J_m2": 0.768, "excess_volume_A3_per_A2": 0.13, "repeat's_area_A2": 23.6, "the_boundary's_plane_is": "a mirror", "disturbed_atoms_per_nm2": 25.4, "net_bonds_missing_per_nm2": 8.5, "shortest_distances_A": {"bicrystal": {"Ru–Ru": 2.5}, "bulk": {"Ru–Ru": 2.64}}}, "structure_at_4.23_guests_per_nm2": {"guest's_place_among_the_atoms_between_counted_from_0": 14, "repeat_in_the_plane_A": [[4.6836, 0.0, 0.0], [0.0, 5.0477, 0.0]], "lower_crystal": {"fills_the_heights_below_A": 2.922, "vectors_A": [[4.6836, 0.0, 0.0], [0.0, 5.0477, 0.0], [-2.3418, 0.7243, 1.1417]], "atoms_A": [["Ru", 1.562, 2.704, 4.634], ["Ru", 3.124, 0.904, 5.776]]}, "atoms_between_A": [["Ru", 3.125, 4.506, 3.492], ["Ru", 3.903, 1.986, 3.493], ["Ru", 0.782, 0.191, 4.634], ["Ru", 1.563, 2.712, 4.635], ["Ru", 3.125, 0.908, 5.778], ["Ru", 3.903, 3.436, 5.775], ["Ru", 0.779, 1.632, 6.907], ["Ru", 1.563, 4.155, 6.925], ["Ru", 3.909, 4.885, 8.052], ["Ru", 3.128, 2.35, 8.061], ["Ru", 1.575, 0.556, 9.184], ["Ru", 0.786, 3.105, 9.201], ["Ru", 3.113, 3.816, 10.333], ["Ru", 3.907, 1.264, 10.348], ["Cu", 1.577, 1.979, 11.4], ["Ru", 0.766, 4.526, 11.429], ["Ru", 3.094, 0.137, 12.664], ["Ru", 3.93, 2.649, 12.668], ["Ru", 0.759, 4.435, 13.902], ["Ru", 1.562, 1.926, 13.909], ["Ru", 3.916, 1.212, 14.971], ["Ru", 3.095, 3.74, 14.985], ["Ru", 1.559, 0.505, 16.145], ["Ru", 0.773, 3.018, 16.155], ["Ru", 3.896, 4.812, 17.271], ["Ru", 3.119, 2.301, 17.279], ["Ru", 0.776, 1.557, 18.428], ["Ru", 1.558, 4.086, 18.436], ["Ru", 3.899, 3.366, 19.56], ["Ru", 3.121, 0.844, 19.564], ["Ru", 1.558, 2.644, 20.707], ["Ru", 0.776, 0.119, 20.703], ["Ru", 3.899, 1.915, 21.849], ["Ru", 3.122, 4.441, 21.851]], "upper_crystal": {"fills_the_heights_above_A": 22.419, "vectors_A": [[-4.6836, 0.0, 0.0], [0.0, -5.0477, 0.0], [2.3418, -0.7243, 1.1417]], "atoms_A": [["Ru", 5.461, 1.563, 18.423], ["Ru", 3.9, 3.363, 19.565]]}}, "run_times": ["r²SCAN relaxation between two leads, in our DFT code (58 atoms): 11 s on one H200.", "r²SCAN relaxation of a bicrystal and its third vector, in our DFT code, 2 runs (176 atoms): 48 to 430 s each on 32 vCPUs (AMD EPYC, AMD EPYC 9755).", "r²SCAN relaxation between two leads, in our DFT code, 2 runs (58 to 232 atoms): 107 to 855 s each on 32 vCPUs (AMD EPYC 9755).", "r²SCAN transmission in our DFT code (344 atoms): 645 s on one H100.", "PBEsol transmission in our DFT code, 2 runs (86 to 344 atoms): 49 to 576 s each on one H100.", "LAK transmission in our DFT code (344 atoms): 774 s on one H100.", "r²SCAN transmission in our DFT code, 2 runs (86 atoms): 382 to 1,072 s each on 32 vCPUs (AMD EPYC 9755, Intel Xeon).", "LAK transmission in our DFT code, 2 runs (86 atoms): 782 to 1,645 s each on 32 vCPUs (AMD EPYC 9755).", "r²SCAN relaxation of a bicrystal and its third vector, in our DFT code, 2 runs (44 atoms): 20 to 110 s each on 16 vCPUs (AMD EPYC, Intel Xeon 6975P-C).", "PBEsol transmission in our DFT code (86 atoms): 509 s on 32 vCPUs (AMD EPYC)."]}